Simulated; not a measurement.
{"formula": "Nd2Ti2O7", "space_group": "P2_1", "property": "the electronic and static permittivities, Born charges and optical vibrations at Γ", "method": {"name": "the dielectric response, starting from the crystal as relaxed in r²SCAN+rVV10", "program": "our DFT code", "run_in": "r²SCAN+rVV10", "as_run": ["Our DFT code calculated the response to a field by perturbation theory in r²SCAN, and the vibrations at Γ from displacements in r²SCAN+rVV10, for the relaxed crystal."], "by_quantity": ["birefringence: r²SCAN, of the electrons alone, at long wavelengths; in size", "electronic permittivity: r²SCAN", "refractive index: r²SCAN, of the electrons alone, at long wavelengths"], "in_general": "Perturbation theory gives the electronic permittivity and, except in most magnets, the Born charges. Where it can't take the ground state's functional, another stands in. Harmonic vibrations give the ions' part. Against measurements, r²SCAN's electronic permittivity was typically 5% off (HSE06's 2%), at worst 31% high or 66% low, and the top frequency 3%. Across 120 crystals, r²SCAN's static permittivity was typically 4% off below 20, and 21% above. Our DFT code gives the electrons' response and force constants. A repeat uses VASP. Our own scripts take slopes where runs give only forces or Berry phases, impose symmetry and sum rules, find the modes, and apply Gonze and Lee's formulas.", "caveats": ["Our PAW files hold the 4f electrons of Nd in the core, as those of a trivalent ion, so its 4f moments and levels are left out unless a method treats that shell by name."]}, "notes": ["Our DFT code calculated the response to a field by perturbation theory in r²SCAN, and the vibrations at Γ from displacements in r²SCAN+rVV10, for the relaxed crystal."], "structure": {"cell": {"a": 7.663, "b": 5.472, "c": 13.03, "beta": 98.53}, "sites": [["Nd", "2a", 0.1452, 0, 0.073], ["Nd", "2a", 0.2289, 0.5954, 0.4093], ["Nd", "2a", 0.2813, 0.1064, 0.6204], ["Nd", "2a", 0.3508, 0.5677, 0.8831], ["Ti", "2a", 0.0315, 0.5918, 0.6193], ["Ti", "2a", 0.0738, 0.0672, 0.8207], ["Ti", "2a", 0.4146, 0.56, 0.174], ["Ti", "2a", 0.472, 0.0935, 0.3782], ["O", "2a", 0.023, 0.9078, 0.6833], ["O", "2a", 0.042, 0.3312, 0.5189], ["O", "2a", 0.0785, 0.7994, 0.9065], ["O", "2a", 0.1163, 0.3952, 0.7279], ["O", "2a", 0.1301, 0.2844, 0.9293], ["O", "2a", 0.1743, 0.6592, 0.1961], ["O", "2a", 0.2229, 0.0404, 0.3911], ["O", "2a", 0.2729, 0.68, 0.592], ["O", "2a", 0.3271, 0.0018, 0.8064], ["O", "2a", 0.3737, 0.2773, 0.1106], ["O", "2a", 0.4092, 0.7685, 0.058], ["O", "2a", 0.4332, 0.4118, 0.3182], ["O", "2a", 0.4681, 0.3321, 0.5206], ["O", "2a", 0.4978, 0.3992, 0.7308]], "relaxed_in": "r²SCAN+rVV10", "starting_structure": "a measured one from the Crystallography Open Database"}, "values": {"electronic_permittivity": "5.11 (in r²SCAN)", "static_permittivity": 35.4, "refractive_index": "2.26 (in r²SCAN)", "birefringence": "0.099 (in r²SCAN)", "lowest_optical_vibration_at_Γ_in_cm⁻¹": 63, "highest_vibration_at_Γ_without_the_longitudinal_shift_in_cm⁻¹": 819, "highest_vibration_at_Γ_with_the_longitudinal_shift_in_cm⁻¹": 851}, "notes_on_the_results": {"notes": ["Electronic permittivity ε∞, with the ions held: 5.25 along b, and from 4.81 to 5.26 in the plane of a and c, with a mean of 5.11. Well below the gap and above the vibrations, the mean gives a refractive index of 2.260, and the birefringence is 0.099.", "Born charges in e, as means over directions, with their range over an element's sites: Nd +3.91 to +4.32, Ti +5.42 to +5.60, O −2.99 to −2.55.", "Static permittivity, with the ions free and the cell held: 33.5 along b, and from 25.2 to 47.5 in the plane of a and c, with a mean of 35.4. Of the 30.3 that the ions add to the mean, 4.12 comes from the vibration at 216 cm⁻¹ (kinetic energy 48% O, 41% Ti and 12% Nd) and 2.87 from that at 239 cm⁻¹ (54% O and 39% Ti). The lowest vibration that adds 0.1 or more is at 63 cm⁻¹ (75% Nd, 13% O and 11% Ti), and adds 1.26. The polar vibrations' mean frequency, weighted by what each adds and taken over inverse squares, is 147 cm⁻¹.", "Optical vibrations at Γ, without the longitudinal shift, run from 63 to 819 cm⁻¹, and number 129. The lowest one's kinetic energy is 75% Nd, 13% O and 11% Ti, and the highest one's 86% O and 14% Ti. With the field that a long polar wave brings, the highest frequency in any direction is 851 cm⁻¹, and that vibration's kinetic energy is 81% O and 18% Ti."]}, "run_times": {"this_calculation": ["Our DFT code, r²SCAN+rVV10 finite-difference Γ-point phonons with their ground state (44 atoms, 18 k-points): 96 min on 16 vCPUs (AMD EPYC).", "Our DFT code, r²SCAN DFPT permittivity and Born charges with their ground state (44 atoms, 18 k-points, 6×6×6 k-mesh for the field's response in a reduced basis): 27 min on 16 vCPUs (Intel Xeon).", "Together these used 33 vCPU-hours."]}}